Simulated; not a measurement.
{"material": "amorphous Sn₄₁In₂₉Ga₂₃Zr₇ oxide", "family": "amorphous oxide semiconductors", "design": {"base": "Sn", "second": "In", "second_percent": 29, "third": "Zr", "third_percent": 7, "fourth": "Ga", "fourth_percent": 23}, "nominal_atomic_percent": {"Ga": 8.39, "In": 10.58, "O": 63.5, "Sn": 14.96, "Zr": 2.55}, "method": "One cell of this glass, which learned potentials quenched from the melt and DFT then relaxed. One cell's values scatter about the glass's. Springs kept the hot anions from pairing. So fast a quench leaves more disorder than a real glass has, and the composition may really crystallise or unmix. VASP then calculated the cells in r²SCAN+rVV10 at one k-point, without spin. A cell counts as relaxed if no force is over 0.15 eV/Å. A learned potential proposes how the ions follow a strain or a field, and directions in which it slides are pinned. That can leave one cell's modulus a fifth too high. The moduli are Voigt's averages, an upper bound. Neighbours are counted within 1.32 times the cation's usual distance to its three nearest anions, and their means are over the cations. The mean bond length averages each kind of bond's median. The formation energy is from the elements' crystals and molecules, whose runs had their own cutoff and k-meshes, with no correction. The electrons' responses are plain r²SCAN's. The spectrum is of independent electrons on a finer mesh, with the empty bands raised by HSE06's shift. Tauc's line is fitted where α is 30,000 to 200,000 per cm, and no gap is given where it ends well below the cells' lowest transitions. The index is at 633 nm, from ε∞ in a finite field, with that spectrum's dispersion.", "check_against_measurements": {"summary": "Against measurements on dense films and bulk glasses of oxides and oxynitrides, this method's mean error, and its root-mean-square error in a change, were: density 1% low and 5% (45 cases); Young's modulus 18% low and 21% (29 cases); index 1% high and 3% (34 cases); dielectric constant κ 3% low and 37% (76 cases); Tauc gap 13% low and 23% (31 cases, and 1 with no value). Over amorphous materials of all sorts, they were 1% high and 2% for 50 bond lengths, and 1% high and 13% for 53 coordination numbers. No formation energy or thermal conductivity was compared.", "properties": {"density": {"bar": "met", "least_change_taken_as_resolved": "12%"}, "Young's modulus": {"bar": "missed, with an error in a change of 21% (23% among films), against a bar of 11% and 64% for predicting no change", "least_change_taken_as_resolved": "26%"}, "refractive index": {"bar": "missed, with an error in a change of 4.1% among films, against a bar of 3.5% and 19% for predicting no change", "least_change_taken_as_resolved": "7%"}, "dielectric constant κ": {"bar": "missed, with an error in a change of 37% (45% among films), against a bar of 15% and 90% for predicting no change", "least_change_taken_as_resolved": "57%"}, "mean bond length": {"bar": "missed, with an error in a change of 2.7% among films, against a bar of 2% and 22% for predicting no change", "least_change_taken_as_resolved": "4%"}, "mean coordination number": {"bar": "missed, with an error in a change of 13% (15% among films), against a bar of 10% and 69% for predicting no change", "least_change_taken_as_resolved": "17%"}}}, "atoms_in_the_cell": {"Ga": 8, "In": 10, "O": 63, "Sn": 15, "Zr": 3}, "density_g_per_cm3": 6.294, "youngs_modulus_gpa": 110.652, "mean_coordination": 5.528, "mean_bond_length_angstrom": 2.064, "formation_energy_ev_per_atom": -1.971, "bulk_modulus_gpa": 117.246, "shear_modulus_gpa": 41.205, "failures": [], "structure_from_the_learned_potential": {"cubic_cell_side_angstrom": 10.816, "positions_angstrom": {"Ga": [[2.649, 10.11, 7.164], [0.288, 10.695, 5.049], [3.676, 4.54, 0.164], [2.942, 1.465, 1.383], [8.424, 6.656, 6.987], [9.645, 9.245, 7.718], [8.711, 4.128, 0.601], [5.892, 4.891, 6.21]], "In": [[2.551, 9.578, 2.564], [5.998, 3.201, 2.488], [9.259, 3.168, 7.525], [9.18, 0.922, 9.916], [6.495, 6.409, 9.512], [2.948, 1.723, 4.499], [1.453, 10.266, 10.114], [4.125, 7.79, 5.033], [10.066, 8.604, 2.57], [0.561, 7.642, 5.393]], "O": [[10.24, 4.799, 10.528], [9.742, 10.581, 6.331], [1.048, 6.985, 9.804], [5.964, 2.314, 0.475], [10.195, 4.846, 4.438], [8.575, 2.746, 5.64], [7.266, 10.015, 4.208], [3.477, 10.78, 0.459], [0.358, 3.152, 2.247], [5.07, 1.569, 9.001], [3.416, 6.524, 10.779], [7.112, 1.592, 3.463], [7.993, 8.481, 7.413], [3.032, 7.455, 2.466], [5.859, 9.591, 9.536], [4.988, 7.557, 8.259], [10.292, 10.117, 9.179], [6.003, 3.334, 7.267], [2.448, 9.018, 8.751], [4.349, 1.711, 2.632], [2.89, 2.885, 0.281], [0.744, 3.84, 6.84], [8.038, 8.066, 2.252], [4.833, 4.726, 9.535], [1.819, 0.835, 2.835], [2.061, 6.035, 7.512], [1.308, 8.961, 0.987], [9.456, 2.363, 0.642], [2.478, 8.478, 6.158], [2.317, 3.677, 4.232], [1.741, 6.125, 4.663], [6.957, 0.375, 6.792], [6.346, 4.175, 4.502], [7.954, 2.27, 8.854], [3.28, 2.851, 6.747], [1.838, 4.959, 1.315], [6.848, 5.803, 7.526], [0.167, 6.698, 2.312], [10.368, 7.531, 7.249], [5.992, 8.294, 5.793], [8.145, 7.665, 9.989], [4.733, 4.762, 1.726], [7.951, 4.251, 2.293], [5.818, 10.043, 1.592], [9.37, 5.211, 7.732], [7.604, 0.014, 10.814], [1.733, 4.124, 9.299], [4.084, 9.756, 3.906], [5.63, 7.183, 3.575], [4.902, 1.368, 5.034], [9.447, 8.26, 4.58], [0.89, 9.288, 3.964], [9.976, 0.969, 4.063], [5.883, 7.423, 0.461], [10.668, 2.317, 8.91], [9.775, 10.348, 1.53], [1.787, 0.543, 5.872], [7.379, 4.619, 10.297], [4.26, 5.692, 5.844], [4.457, 10.401, 7.084], [0.954, 1.197, 0.421], [2.194, 0.662, 8.491], [7.911, 6.196, 5.209]], "Sn": [[7.423, 7.982, 4.261], [6.218, 3.224, 9.407], [8.169, 0.78, 5.148], [7.331, 8.887, 0.504], [1.691, 2.463, 7.971], [6.085, 9.238, 7.568], [5.216, 1.5, 6.974], [8.33, 4.364, 4.289], [2.497, 4.716, 5.982], [5.629, 0.16, 3.402], [4.786, 6.737, 1.868], [1.597, 6.948, 0.922], [10.521, 1.227, 2.136], [0.916, 4.862, 3.21], [5.489, 0.382, 10.68]], "Zr": [[0.324, 5.57, 8.628], [0.755, 3.291, 0.139], [3.143, 7.198, 8.78]]}}, "structure_relaxed_by_dft": {"cubic_cell_side_angstrom": 10.795, "positions_angstrom": {"Ga": [[2.646, 10.103, 7.159], [0.303, 10.674, 5.042], [3.636, 4.524, 0.149], [2.917, 1.441, 1.382], [8.414, 6.646, 6.977], [9.623, 9.22, 7.727], [8.694, 4.139, 0.594], [5.891, 4.901, 6.188]], "In": [[2.549, 9.552, 2.559], [5.982, 3.195, 2.477], [9.241, 3.15, 7.514], [9.166, 0.924, 9.905], [6.489, 6.43, 9.494], [2.954, 1.724, 4.482], [1.457, 10.232, 10.106], [4.106, 7.772, 5.015], [10.053, 8.567, 2.572], [0.562, 7.622, 5.401]], "O": [[10.226, 4.799, 10.498], [9.734, 10.547, 6.324], [1.044, 6.991, 9.779], [5.952, 2.314, 0.472], [10.177, 4.815, 4.427], [8.555, 2.734, 5.631], [7.259, 9.987, 4.203], [3.458, 10.721, 0.464], [0.368, 3.145, 2.236], [5.057, 1.572, 8.982], [3.414, 6.531, 10.755], [7.118, 1.589, 3.445], [7.969, 8.475, 7.391], [3.017, 7.433, 2.459], [5.818, 9.576, 9.505], [4.977, 7.545, 8.224], [10.283, 10.101, 9.177], [6.013, 3.341, 7.251], [2.446, 9.005, 8.736], [4.338, 1.702, 2.618], [2.873, 2.845, 0.259], [0.752, 3.827, 6.824], [8.024, 8.033, 2.258], [4.805, 4.719, 9.503], [1.804, 0.822, 2.847], [2.05, 6.028, 7.486], [1.267, 8.936, 1.007], [9.434, 2.369, 0.644], [2.465, 8.467, 6.151], [2.323, 3.673, 4.217], [1.735, 6.114, 4.648], [6.953, 0.381, 6.779], [6.322, 4.152, 4.483], [7.94, 2.277, 8.851], [3.299, 2.854, 6.742], [1.848, 4.939, 1.292], [6.834, 5.802, 7.525], [0.148, 6.648, 2.291], [10.346, 7.502, 7.258], [5.972, 8.273, 5.775], [8.161, 7.678, 9.974], [4.717, 4.745, 1.713], [7.941, 4.25, 2.29], [5.808, 10.027, 1.593], [9.357, 5.186, 7.705], [7.581, 0.019, 10.772], [1.753, 4.136, 9.29], [4.079, 9.737, 3.904], [5.615, 7.161, 3.556], [4.91, 1.373, 5.015], [9.426, 8.21, 4.586], [0.889, 9.256, 3.956], [9.96, 0.974, 4.065], [5.881, 7.428, 0.462], [10.663, 2.324, 8.914], [9.712, 10.322, 1.559], [1.794, 0.564, 5.868], [7.356, 4.637, 10.275], [4.252, 5.689, 5.813], [4.451, 10.4, 7.053], [0.936, 1.171, 0.437], [2.194, 0.669, 8.493], [7.876, 6.161, 5.203]], "Sn": [[7.401, 7.955, 4.259], [6.202, 3.236, 9.387], [8.162, 0.772, 5.137], [7.338, 8.881, 0.521], [1.71, 2.473, 7.97], [6.069, 9.232, 7.543], [5.216, 1.516, 6.957], [8.31, 4.343, 4.282], [2.499, 4.709, 5.966], [5.628, 0.159, 3.397], [4.772, 6.719, 1.848], [1.582, 6.931, 0.91], [10.482, 1.224, 2.135], [0.919, 4.85, 3.2], [5.473, 0.382, 10.654]], "Zr": [[0.313, 5.567, 8.614], [0.75, 3.271, 0.128], [3.141, 7.184, 8.754]]}}, "run_times": ["melt and quench on the learned potential PET-MAD-S 1.6 (with VASP's single points, to correct its pressure), 6 runs (99 to 101 atoms): 2,142 to 5,296 s each on 16 vCPUs (AMD EPYC, Intel Xeon).", "r²SCAN+rVV10 relaxation in VASP, 6 runs (99 to 101 atoms): 685 to 3,977 s each on 16 vCPUs (AMD EPYC, Intel Xeon).", "r²SCAN response to a field in VASP, 4 runs (99 to 101 atoms): 1,060 to 3,186 s each on 16 vCPUs (AMD EPYC, Intel Xeon).", "r²SCAN+rVV10 force constants in VASP, 4 runs (99 to 101 atoms): 1,383 to 1,925 s each on 16 vCPUs (AMD EPYC, Intel Xeon).", "r²SCAN+rVV10 elastic constants in VASP, 6 runs (99 to 101 atoms): 2,493 to 3,435 s each on 16 vCPUs (AMD EPYC, Intel Xeon).", "HSE06 levels in VASP, 4 runs (99 to 101 atoms): 179 to 392 s each on 16 vCPUs (AMD EPYC, Intel Xeon).", "r²SCAN optical spectrum in VASP, 4 runs (99 to 101 atoms): 1,544 to 3,086 s each on 16 vCPUs (AMD EPYC, Intel Xeon)."]}